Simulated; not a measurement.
{"formula": "Ce3GeO8", "space_group": "I-42m", "property": "band gap", "method": {"name": "HSE06, without phonons or spin–orbit coupling, but for the values that name the coupling", "program": "dft", "known_error": "In our three tests on gaps that end in an empty f level, HSE06 without spin–orbit coupling lay 0 to 1.1 eV above the measured optical gap."}, "notes": ["HSE06's band edges were sought on its k-mesh, at points where the ground state's bands lie at or near their edges, and where its own levels pointed to a narrower gap. So a place that symmetry doesn't fix is usually taken from those bands, and is only rough.", "The change that spin–orbit coupling makes to the gap is from HSE06 made self-consistent with it.", "Coordinates of k are in the reciprocal axes of the conventional cell."], "values": {"band_gap_eV": 3.41, "gap_type": "direct", "valence_top_at": "near k = (0.58, 0, 0)", "conduction_bottom_at": "near k = (0.58, 0, 0)", "least_direct_gap_eV": 3.41, "band_gap_with_spin_orbit_eV": 3.26, "least_direct_gap_with_spin_orbit_eV": 3.26}, "structure": {"cell": {"a": 5.333, "c": 11.023}, "sites": [["Ce", "2a", 0, 0, 0], ["Ce", "4d", 0, 0.5, 0.25], ["Ge", "2b", 0, 0, 0.5], ["O", "8i", 0.1942, 0.1942, 0.1553], ["O", "8i", 0.1981, 0.1981, 0.4101]], "relaxed_in": "r²SCAN", "starting_structure": "a calculated one from the Alexandria database"}, "ground_state": {"method": "r²SCAN", "program": "dft", "energy_above_hull_meV_per_atom": 54, "band_gap_eV": 2.03, "magnetic_order": "none"}, "notes_on_the_results": {"notes": ["The conduction bands are as low at a point near k = (0.29, 0.29, 1), to within 0.01 eV."]}, "run_times": {"this_property": ["HSE06 single point with band energies (12 atoms, 75 k-points, bands at 7 k-points): 83 s on 16 vCPUs (Intel Xeon).", "r²SCAN+SOC single point with band energies (12 atoms, 36 k-points, with a search for the band edges over many further k-points): 11 s on 16 vCPUs (AMD EPYC).", "HSE06+SOC single point with band energies (12 atoms, 75 k-points, bands at 4 k-points): 7.8 min on 16 vCPUs (Intel Xeon).", "Together these used 2.5 vCPU-hours."]}}